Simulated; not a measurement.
{"subject": "Diffusion of one Rh adatom at a B step (with a triangular microfacet) of Os(0001)", "series": ["Adatoms at a B step (with a triangular microfacet) of Os(0001), in which the adatom changes", "Rh adatoms at a B step (with a triangular microfacet) of metals' close-packed faces, in which the substrate's metal changes"], "substrate": "The cell has Os₁₀₈ and one adatom, in 8.19 × 19.40 Å at 90°, and is 24.8 Å high. It was cut from the hcp crystal (a = 2.731 Å in r²SCAN+rVV10, and r²SCAN+rVV10's c/a of 1.578), with close-packed rows along x, and its lowest 54 atoms are held. The slab is the vicinal (1 0 -1 8) face, whose straight steps have no kinks and lie only four or five rows apart. The clean slab was relaxed in each semilocal method, also from one random shake, which found nothing lower by over 0.02 eV. No other reconstruction was tried, whatever the real face does.", "method": {"r²SCAN+rVV10": "Plane-wave PAW in the DFT code, with a cutoff of 570 eV (the middle of a smooth one), 4 × 2 k-points shifted off Γ, Gaussian smearing of 0.15 eV extrapolated to zero, and a dipole correction. Spin is collinear, with a free moment. Each site and saddle is converged to 0.03 eV/Å on DFT's own forces, and each saddle's DFT curvature along its path is negative or nearly zero, unless a doubt says otherwise. Forces had an SCF tolerance of 1e-6 eV an atom, which is looser than the default. Each energy had the default, and the program's search for lower electronic states.", "PBEsol": "Converged in the same way at its own lattice constant (-0.1%), with a cutoff of 420 eV. Its points began at r²SCAN+rVV10's, and it had no search of its own for other sites or paths.", "RPBE": "Converged in the same way at its own lattice constant (+1.2%), with a cutoff of 420 eV. Its points began at r²SCAN+rVV10's, and it had no search of its own for other sites or paths.", "search": "The learned potential PET-MAD-S v1.6.0, corrected to this case's 29 r²SCAN+rVV10 points, proposed the structures. From 19 unlike places it found 12 sites and traced 4 paths between sites, and 3 exchanges with one surface atom, of which DFT followed the lowest if it came within about 0.6 eV of the hops. Every energy here is DFT's, but which sites a saddle joins, and the stability of each point in other directions, rest on that corrected potential. An exchange that DFT didn't follow can still end far below the adatom's lowest site.", "left_out": "The energies have no zero-point or thermal part, and no spin–orbit coupling. The cell is neutral, and the surface has no defects but those named."}, "known_errors": ["Against 5 measured barriers along steps, r²SCAN+rVV10's median error is 35% (0.27 eV), and against 10 measured Ehrlich–Schwoebel barriers it is 0.15 eV (120% of their mean size), with 0.68 eV the worst. PBEsol's are 39% and 136%, and RPBE's 30% and 98%. Always guessing the median measured value would err by 18% and 0.05 eV (44%), so both miss our marks. It was noticed afterwards that one measured descent probably counts from a trap at the step's brink. Counted so, r²SCAN+rVV10's median error falls to 0.10 eV (85%), which still misses. Real steps have kinks, at which descent can be easier. On flat faces, mostly of metals, r²SCAN+rVV10's barriers have a median error of 26% against 87 measurements, which misses our mark of 20%.", "Against 26 measured adsorption energies of metal atoms, nearly all on metals, r²SCAN+rVV10's median error is 26% (0.53 eV; always guessing the measured median gives 15%), and it binds too strongly in 21. That misses our mark of 10%.", "A harder search from other starts, begun on another potential, was made for 7 random cases of this sort (1 slower one had not ended, and may do worse). It changed none of 27 barriers by over 0.03 eV, and 1 more had a value in only one of the searches. Rearranged structures are only met by chance, and it met one over 0.1 eV below the usual search's lowest in none of those cases.", "In 4 random cases at steps, one more layer with a finer k-mesh and more vacuum changed barriers by a mean of 0.02 eV (4% of their mean size) and at most 0.05 eV, and adsorption energies by a mean of 0.01 eV (1% or less of their mean size) and at most 0.01 eV. It changed one case's Ehrlich–Schwoebel barriers by more, from +0.09 to -0.06 eV by a hop, and from -0.07 to -0.16 by exchange. Wider terraces weren't tried. "], "meanings": "An adsorption energy is from the clean slab and the free atom, and is negative where the atom binds. The terrace's hop runs along the step, between the first and second rows behind the edge's own. A barrier for descending counts from the lowest site at the brink, or from the terrace's if the brink has none. An Ehrlich–Schwoebel barrier is the descent's saddle less that of the terrace's hop. In an exchange the adatom takes the place of an atom of the edge, and pushes it out to the step's foot. Exchange on the terrace and along the foot isn't covered, though on some (100) faces it is the terrace's easier move.", "energies_eV": {"barrier for hopping on the terrace": {"r²SCAN+rVV10": 0.543, "PBEsol": 0.537, "RPBE": 0.487}, "barrier for hopping along the step's foot": {"r²SCAN+rVV10": 0.57, "PBEsol": 0.621, "RPBE": 0.521}, "barrier for descending by a hop": {"r²SCAN+rVV10": 0.306, "PBEsol": 0.346, "RPBE": 0.301}, "adsorption energy at the step's foot": {"r²SCAN+rVV10": -5.843, "PBEsol": -6.711, "RPBE": -5.172}}, "agreement_between_methods": ["The barrier for hopping along the step's foot spans 0.100 eV among these 3 methods, or 18% of their mean size.", "The adsorption energy at the step's foot spans 1.539 eV among these 3 methods, or 26% of their mean size.", "They agree on the sign of each energy that more than one of them gives."], "rates_per_second": {"about": "At 25, 100, 250 and 400 °C, for crossing one copy of that saddle from the site that its barrier counts from, by transition-state theory with no tunnelling or recrossing. Every method takes r²SCAN+rVV10's prefactors, which treat the adatom alone, on a held slab, as a quantum harmonic oscillator. The prefactors haven't been checked against measurements, and an error of 0.1 eV in a barrier changes a rate 49-fold at 25 °C and 5.6-fold at 400 °C.", "hopping on the terrace": {"prefactor": "3.7e12, 3.7e12, 3.7e12, 3.7e12 (from vibrations of 3.2, 3.3 and 6.3 THz at the site, and 3.0 and 6.0 THz across the saddle)", "r²SCAN+rVV10": "2.5e3, 1.7e5, 2.2e7, 3.2e8", "PBEsol": "3.1e3, 2.1e5, 2.5e7, 3.5e8", "RPBE": "2.2e4, 9.8e5, 7.5e7, 8.3e8", "fastest_over_slowest": "8.8, 5.7, 3.5, 2.6"}, "hopping along the step's foot": {"prefactor": "5.5e11, 5.5e11, 5.5e11, 5.5e11 (from vibrations of 0.9, 2.7 and 6.1 THz at the site, and 4.8 and 5.6 THz across the saddle)", "r²SCAN+rVV10": "1.3e2, 1.1e4, 1.8e6, 3.0e7", "PBEsol": "1.7e1, 2.2e3, 5.7e5, 1.2e7", "RPBE": "8.5e2, 5.0e4, 5.3e6, 6.9e7", "fastest_over_slowest": "49, 22, 9.2, 5.6"}, "descending by a hop": {"prefactor": "1.7e12, 1.7e12, 1.7e12, 1.7e12 (from vibrations of 1.9, 3.3 and 6.8 THz at the site, and 3.7 and 6.8 THz across the saddle)", "r²SCAN+rVV10": "1.1e7, 1.2e8, 1.9e9, 8.7e9", "PBEsol": "2.4e6, 3.6e7, 7.9e8, 4.3e9", "RPBE": "1.4e7, 1.5e8, 2.1e9, 9.4e9", "fastest_over_slowest": "5.8, 4.1, 2.7, 2.2"}}, "sites_and_saddles_in_r²SCAN+rVV10": {"terrace site": {"nearest_neighbours_A": "2 Os at 2.46, 1 Os at 2.47", "distance_beyond_the_edge's_row_A": -3.8, "height_over_the_edge's_row_A": 1.87, "most_displaced_atom_of_the_slab": "Os, by 0.13 Å", "adatom's_Bader_charge_e": -0.15, "adatom's_Hirshfeld_moment_muB": 0.0, "change_in_the_work_function_eV": -0.29, "atoms_around_the_adatom_A": "Rh 0.00 0.00 0.00; Os -1.44 -0.43 -1.95; Os 1.44 -0.43 -1.95; Os 0.00 2.04 -1.38; Os -2.75 1.95 -1.47; Os 2.75 1.95 -1.47; Os 0.00 -2.69 -2.51; Os 0.00 0.87 -3.82"}, "saddle on the terrace": {"energy_over_the_terrace_site_eV": 0.543, "nearest_neighbours_A": "1 Os at 2.42, 1 Os at 2.44, 1 Os at 2.80", "distance_beyond_the_edge's_row_A": -3.26, "height_over_the_edge's_row_A": 1.98, "most_displaced_atom_of_the_slab": "Os, by 0.10 Å", "adatom's_Bader_charge_e": -0.09, "adatom's_Hirshfeld_moment_muB": 0.8, "cell's_moment_muB": 1.08, "change_in_the_work_function_eV": -0.31, "adatom's_rough_share_of_the_motion_along_the_path": 0.94, "atoms_around_the_adatom_A": "Rh 0.00 0.00 0.00; Os -0.47 -0.95 -2.18; Os 1.00 1.52 -1.63; Os -1.77 1.44 -1.64; Os 2.32 -0.88 -2.19; Os -0.41 3.65 -1.20; Os -3.16 -0.89 -2.21; Os 0.95 0.37 -4.05"}, "site at the brink": {"energy_over_the_terrace_site_eV": 0.102, "nearest_neighbours_A": "2 Os at 2.42, 1 Os at 2.72", "distance_beyond_the_edge's_row_A": -0.29, "height_over_the_edge's_row_A": 1.98, "most_displaced_atom_of_the_slab": "Os, by 0.10 Å", "adatom's_Bader_charge_e": -0.17, "adatom's_Hirshfeld_moment_muB": 0.0, "change_in_the_work_function_eV": -0.32, "atoms_around_the_adatom_A": "Rh 0.00 0.00 0.00; Os -1.44 0.68 -1.82; Os 1.44 0.68 -1.82; Os 0.00 -1.45 -2.30; Os -2.75 -1.47 -2.36; Os 2.75 -1.47 -2.36; Os 0.00 2.12 -3.59"}, "saddle of the descent by a hop": {"energy_over_the_terrace_site_eV": 0.408, "nearest_neighbours_A": "2 Os at 2.36", "distance_beyond_the_edge's_row_A": 1.16, "height_over_the_edge's_row_A": 1.5, "most_displaced_atom_of_the_slab": "Os, by 0.11 Å", "adatom's_Bader_charge_e": -0.17, "adatom's_Hirshfeld_moment_muB": 0.0, "change_in_the_work_function_eV": -0.24, "adatom's_rough_share_of_the_motion_along_the_path": 0.99, "atoms_around_the_adatom_A": "Rh 0.00 0.00 0.00; Os -1.46 -0.77 -1.69; Os 1.46 -0.77 -1.69; Os 0.00 0.61 -3.46; Os 0.00 -2.99 -2.20; Os -1.37 2.89 -3.07; Os 1.37 2.89 -3.07; Os -2.73 0.62 -3.46; Os 2.73 0.62 -3.46"}, "site at the step's foot": {"nearest_neighbours_A": "1 Os at 2.53, 1 Os at 2.65, 1 Os at 2.67, 1 Os at 2.72, 1 Os at 2.73", "distance_beyond_the_edge's_row_A": 2.35, "height_over_the_edge's_row_A": 0.06, "most_displaced_atom_of_the_slab": "Os, by 0.07 Å", "adatom's_Bader_charge_e": -0.14, "adatom's_Hirshfeld_moment_muB": 0.0, "change_in_the_work_function_eV": -0.09, "atoms_around_the_adatom_A": "Rh 0.00 0.00 0.00; Os -0.01 -0.89 -2.37; Os 1.35 -2.21 -0.58; Os -1.38 -2.21 -0.58; Os 1.35 1.40 -1.90; Os -1.37 1.40 -1.90; Os 2.74 -0.86 -2.35; Os -2.77 -0.86 -2.35; Os -0.01 3.75 -1.41"}, "saddle along the step's foot": {"energy_over_the_terrace_site_eV": -0.112, "nearest_neighbours_A": "2 Os at 2.44, 2 Os at 2.84", "distance_beyond_the_edge's_row_A": 2.38, "height_over_the_edge's_row_A": 0.09, "most_displaced_atom_of_the_slab": "Os, by 0.07 Å", "adatom's_Bader_charge_e": -0.07, "adatom's_Hirshfeld_moment_muB": 0.0, "change_in_the_work_function_eV": -0.12, "adatom's_rough_share_of_the_motion_along_the_path": 0.97, "atoms_around_the_adatom_A": "Rh 0.00 0.00 0.00; Os 0.00 -2.37 -0.60; Os 0.00 1.40 -2.00; Os -1.37 -0.89 -2.32; Os 1.37 -0.89 -2.32; Os -2.73 1.39 -1.96; Os 2.73 1.39 -1.96; Os 2.73 -2.31 -0.60; Os -2.73 -2.31 -0.60"}}, "clean_surface": {"work_function_eV": {"r²SCAN+rVV10": 5.12, "PBEsol": 5.12, "RPBE": 4.86}}, "free_atom": {"moment_muB": {"r²SCAN+rVV10": 3.0, "PBEsol": 3.0, "RPBE": 3.0}}, "run_times": ["r²SCAN+rVV10 relaxation of a bulk metal in the DFT code (2 atoms): 18 s on 8 vCPUs (AMD EPYC).", "r²SCAN+rVV10 relaxation of a clean slab (108 atoms): 79 s on one H100.", "search for sites and paths on the learned potential PET-MAD-S v1.6.0 (109 atoms): 879 s on 8 vCPUs (AMD EPYC).", "r²SCAN+rVV10 single points that steer the search in the DFT code, 6 runs (109 atoms): 19 to 57 s each on one H100.", "search for sites and paths on the learned potential PET-MAD-S v1.6.0, corrected to the DFT points so far, 3 runs (109 atoms): 168 to 456 s each on 8 vCPUs (AMD EPYC, Intel Xeon).", "r²SCAN+rVV10 points that settle a minimum, and its search for lower states, in the DFT code, 4 runs (109 atoms): 89 to 144 s each on one H100.", "r²SCAN+rVV10 points that settle a saddle, and its search for lower states, in the DFT code, 3 runs (109 atoms): 122 to 132 s each on one H100.", "r²SCAN+rVV10 single point of a clean slab, with the search for lower states, in the DFT code (108 atoms): 69 s on one H100.", "r²SCAN+rVV10 states of a free atom in the DFT code (1 atoms): 56 s on 8 vCPUs (AMD EPYC).", "r²SCAN+rVV10 single points for the adatom's vibrations in the DFT code, 6 runs (109 atoms): 38 to 89 s each on one H100.", "PBEsol relaxation of a bulk metal in the DFT code (2 atoms): 9 s on 8 vCPUs (AMD EPYC).", "PBEsol relaxation of a clean slab, 2 runs (108 atoms): 11 to 28 s each on one H100.", "PBEsol single point of a clean slab, with the search for lower states, in the DFT code (108 atoms): 27 s on one H100.", "PBEsol states of a free atom in the DFT code (1 atoms): 15 s on 8 vCPUs (AMD EPYC).", "PBEsol points that settle a minimum, and its search for lower states, in the DFT code, 3 runs (109 atoms): 39 to 45 s each on one H100.", "PBEsol points that settle a saddle, and its search for lower states, in the DFT code, 3 runs (109 atoms): 52 to 65 s each on one H100.", "RPBE relaxation of a bulk metal in the DFT code (2 atoms): 9 s on 8 vCPUs (AMD EPYC).", "RPBE relaxation of a clean slab, 2 runs (108 atoms): 10 to 28 s each on one H100.", "RPBE single point of a clean slab, with the search for lower states, in the DFT code (108 atoms): 32 s on one H100.", "RPBE states of a free atom in the DFT code (1 atoms): 13 s on 8 vCPUs (AMD EPYC).", "RPBE points that settle a minimum, and its search for lower states, in the DFT code, 3 runs (109 atoms): 41 to 52 s each on one H100.", "RPBE points that settle a saddle, and its search for lower states, in the DFT code, 3 runs (109 atoms): 60 to 64 s each on one H100."]}